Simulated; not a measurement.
{"formula": "Eu3ReO6(BO3)", "space_group": "P6_3", "property": "magnetic ground state among collinear orders", "method": {"name": "r²SCAN", "program": "dft", "known_error": "On compounds whose moments are Eu's in our tests, it told rightly whether a magnet has a net moment or is an antiferromagnet in 40 of 65, gave a net moment to 25 of the 51 antiferromagnets, and gave moments to all 6 that have no magnetic order. Its competing phases and elements may have used any of our builds. Put on one zero, their energies agreed within 0.13 meV per atom in nine of ten, but about one magnetic run in fifty ended in another state."}, "notes": ["The moments are spins alone, and a site's is that within a sphere whose radius is about 0.4 of its atom's shortest bond.", "The values with spin–orbit coupling rest on a further run, with no atom moved and the spins started along c. All the others leave it out.", "The polarisation is averaged over about 0.1 eV.", "r²SCAN can make the volume of a compound of divalent Eu 5% too small. It also binds trivalent Eu too weakly, by about 0.6 eV for each Eu atom beyond its usual error, in our test against measurement.", "r²SCAN can choose the wrong magnetic order in a metal."], "caution": "Some of these results are doubtful; see the notes after them.", "structure": {"cell": {"a": 8.668, "c": 5.507}, "sites": [["Eu", "6c", 0.0793, 0.3517, 0], ["Re", "2b", "1/3", "2/3", 0.4528], ["B", "2a", 0, 0, 0.3419], ["O", "6c", 0.0442, 0.1757, 0.3499], ["O", "6c", 0.1396, 0.6166, 0.2358], ["O", "6c", 0.2127, 0.7415, 0.6501]], "relaxed_in": "r²SCAN", "starting_structure": "a guess, made by putting other elements into another crystal's structure, and relaxing or resizing it with learned potentials"}, "values": {"magnetic_order": "ferromagnetic", "kind_of_order_is_decided_in_this_method": false, "net_moment_μB_per_formula_unit": 19.0, "magnetisation_T": 1.24, "site_moments_μB": {"Eu": 6.19, "Re": 0.04}, "spin_polarisation_at_fermi_level_percent": 100, "whole_band_gap_of_the_insulating_spin_eV": 2.7, "with_spin_orbit": {"sizes_of_spin_moments_μB": {"Eu": 6.16}, "net_spin_moment_μB_per_formula_unit": 18.92}, "without_it_on_the_same_k_points": {"sizes_of_spin_moments_μB": {"Eu": 6.19}, "net_spin_moment_μB_per_formula_unit": 19.0}, "list_of_orders": [{"order": "parallel spins", "energy_meV_per_magnetic_atom": 0}, {"order": "spins opposed in none of the Eu–Eu pairs at 3.91 Å, 2/3 at 4.34 Å and none at 4.80 Å", "energy_meV_per_magnetic_atom": 3.9}, {"order": "spins opposed in 1/3 of the Eu–Eu pairs at 3.91 Å, 1/3 at 4.34 Å and 1/3 at 4.80 Å", "energy_meV_per_magnetic_atom": 4.9}, {"order": "spins opposed in 2/3 of the Eu–Eu pairs at 3.91 Å, 2/3 at 4.34 Å and 2/3 at 4.80 Å", "energy_meV_per_magnetic_atom": 6.3}]}, "ground_state": {"method": "r²SCAN", "program": "dft", "energy_above_hull_meV_per_atom": 0}, "notes_on_the_results": {"notes": ["By their coarse meshes of k-points, the list's energies can be several meV off.", "Its Eu has a moment of about 6 μB, which marks it as trivalent, or nearly so. The real trivalent ion has no moment in its ground state, since its orbital moment, which is left out here, cancels its spin. r²SCAN also puts its one empty majority-spin 4f level at or just above the Fermi level, which closes any real gap or makes it far too narrow.", "The magnetic order is undecided, since the lowest states are too close to rank with confidence. One of them has opposed spins and no net moment, and the values are for another. The pairs that O bridges at over 140° are Eu–O–Eu at 4.80 Å (142°).", "This is the lowest state found from 13 collinear starts. The list's distances and energies, per Eu, are from rougher runs with fewer k-points, on the structure relaxed from parallel spins. With the full k-points, and relaxed only where that promised a gain, the best other state lies 3.9 meV per Eu higher. The list leaves out further states, from +6.9 up.", "The ground state's Fermi level lies less than 0.1 eV above a gap of about 0.4 eV, with 2 electrons between them for every 28 atoms, and about 0.2 eV below a gap of about 0.5 eV, with 4 holes between them for every 28 atoms. It is a half-metal, with its gap in the minority spin. r²SCAN puts europium's filled 4f states too high, which often closes a gap, and then makes its magnetic order and spin polarisation unreliable. In that functional the crystal's electrons nearly fill whole bands, so the real one may well be a semiconductor."]}}